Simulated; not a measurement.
{"formula": "NpAm6O12", "space_group": "R-3", "property": "effective masses", "method": {"name": "r²SCAN without spin–orbit coupling or phonons, as the bare bands' conductivity masses, averaged over each edge's carriers at 300 K", "program": "The DFT code and BoltzTraP2 26.3.1"}, "notes": ["A carrier's mass is the harmonic mean over directions.", "The distance to the next band is the least at one k-point, among the states within 0.1 eV of the edge.", "A density-of-states mass is that of one band with both spins which would hold as many carriers.", "The moments are held in their order, which a real crystal may have lost at 300 K. Another order, even of nearly the same energy, can halve or double a heavy mass.", "In reality an actinide's 5f bands are much changed by spin–orbit coupling and by correlation, which are left out, so the figures for any edge that is made of them are only a rough guide.", "Coordinates of k are in the reciprocal axes of the conventional cell.", "The remaining notes are on the crystal's structure and ground state.", "Nearly all the compounds of Am from which the hull is built are copies of like elements' compounds, so a missing competing phase is likelier than usual.", "A partly filled 5f shell has several states in r²SCAN, and a calculation can end in one that is up to 0.1 eV per atom above the lowest, with another gap and another ranking of the magnetic orders. In our tests against measurement, r²SCAN bound trivalent americium too weakly, by about 0.8 eV for each Am atom, and tetravalent by 0.4. So it can make americium divalent where it really isn't.", "The ground state's moments on neptunium and americium are the spins alone, without the orbital moments that spin–orbit coupling brings. The real moments on neptunium and americium, and their order, may be quite different, or they may vanish.", "The ground state's two gaps alone don't show whether spin–orbit coupling has inverted the bands.", "r²SCAN can choose the wrong magnetic order, or give one to a crystal that really has none."], "caution": "Some of these results are doubtful; see the notes after them.", "values": {"electron_mass_mₑ": 2.9, "electron_masses_by_direction_mₑ": {"in the ab plane": 2.9, "along c": 2.9}, "electron_density_of_states_mass_mₑ": 2.1, "effective_density_of_conduction_states_at_300_K_per_cm3": 7.5e+19, "conduction_bottom_at": "Γ", "distance_to_the_next_conduction_band_of_its_spin_eV": 0.09, "distance_to_the_conduction_bottom_of_the_other_spin_eV": 0.82, "hole_mass_mₑ": 5.7, "hole_masses_by_direction_mₑ": {"in the ab plane": 8.4, "along c": 3.5}, "hole_density_of_states_mass_mₑ": 7.9, "effective_density_of_valence_states_at_300_K_per_cm3": 5.6e+20, "valence_top_at": "near k = (0.08, 0.51, 0.42)", "distance_to_the_next_valence_band_of_its_spin_eV": 0.02, "distance_to_the_valence_top_of_the_other_spin_eV": 2.85}, "structure": {"cell": {"a": 10.136, "c": 9.7}, "sites": [["Np", "3a", 0, 0, 0], ["Am", "18f", 0.0459, 0.256, 0.6505], ["O", "18f", 0.0316, 0.2247, 0.4], ["O", "18f", 0.0419, 0.1975, 0.8914]], "relaxed_in": "r²SCAN", "starting_structure": "a guess, made by putting other elements into another crystal's structure, with its cell estimated from like compounds, by learned potentials and a fit to DFT's volumes"}, "ground_state": {"method": "r²SCAN", "program": "dft", "energy_above_hull_meV_per_atom": 0, "magnetic_order": "ferromagnetic"}, "notes_on_the_results": {"notes": ["Spin–orbit coupling, which is left out, takes much of r²SCAN's gap, so the real masses may be far from these, and even several times lighter.", "HSE06 puts the conduction bottom at zone-boundary point k = (0.5, 0.5, 0), so the electrons' masses may differ from these.", "The gap of these bands, 0.12 eV, is well under HSE06's, 1.33, so their edges may be other states than the real ones, or have other shapes.", "The remaining notes are on the crystal's structure and ground state.", "r²SCAN puts the filled 5f levels of neptunium and americium too high and the empty ones too low, so the real gap may be much wider than r²SCAN's, as it was by 1.5 to 2 eV in our tests of three dioxides."], "on_the_method": {"known_error": "We have no test on magnets or on bands as narrow as its holes', whose masses depend strongly on the functional, and whose real carriers often hop as small polarons."}}, "run_times": {"this_property": ["r²SCAN single point with band energies, 6 runs (19 atoms, 192 k-points, spin-polarised): from 79 s (bands at 163 k-points) to 4.0 min (bands at 320 k-points) on 16 vCPUs, summing to 12 min.", "BoltzTraP2, band interpolation and Boltzmann transport (19 atoms, 15 bands, 406 irreducible k-points): 10 s on 4 vCPUs (Intel Xeon).", "Together these used 3.2 vCPU-hours."]}}